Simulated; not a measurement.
{"formula": "Eu2AmTaO6", "space_group": "P2_1/c", "property": "refractive index and optical absorption", "method": {"name": "r²SCAN by independent particles, moved to HSE06's gap, without excitons, local fields, phonons or spin–orbit coupling", "program": "dft", "known_error": "In our test on PbTe, whose gap spin–orbit coupling nearly closes, this method falsely made it a solar cell of 28% efficiency."}, "notes": ["Spin–orbit coupling, which is left out, splits a partly filled f shell, and may change the gap and this spectrum markedly.", "The onsets share the error of HSE06's gap. In our tests on three rock-salt chalcogenides of divalent europium, HSE06's gap was 1 to 1.5 eV narrower than the measured one, and we have no test on its other compounds.", "Coordinates of k are in the reciprocal axes of the conventional cell.", "The remaining notes are on the crystal's structure and ground state.", "Nearly all the compounds of Am from which the hull is built are copies of like elements' compounds, so a missing competing phase is likelier than usual.", "r²SCAN can make the volume of a compound of divalent Eu 5% too small.", "A partly filled 5f shell has several states in r²SCAN, and a calculation can end in one that is up to 0.1 eV per atom above the lowest, with another gap and another ranking of the magnetic orders. In our tests against measurement, r²SCAN bound trivalent americium too weakly, by about 0.8 eV for each Am atom, and tetravalent by 0.4. So it can make americium divalent where it really isn't.", "The ground state's moments on americium are the spins alone, without the orbital moments that spin–orbit coupling brings. In trivalent americium, the usual kind, the orbital moment cancels the spin, so americium may really have no moment.", "With spin–orbit coupling a gap in r²SCAN is usually too narrow, so it needn't be nearer the real one than the gap without.", "r²SCAN can choose the wrong magnetic order, or give one to a crystal that really has none."], "caution": "Some of these results are doubtful; see the notes after them.", "values": {"refractive_index_at_long_wavelengths": 2.91, "electronic_permittivity": 8.46, "refractive_index_at_589_nm": 1.84, "refractive_index_at_589_nm_by_polarisation": {"along b": 1.42, "nearly perpendicular to the ab plane": 1.8, "at 5° from a": 2.22}, "birefringence_at_long_wavelengths": 0.686, "birefringence_at_589_nm": 0.8, "abbe_number": null, "onset_of_direct_absorption_at_1_per_μm_eV": 1.21, "onset_above_band_gap_eV": 0.06, "onset_of_direct_absorption_at_10_per_μm_eV": 1.21, "direct_absorption_at_589_nm_per_μm": 0.27, "efficiency_of_an_ideal_solar_cell_0.5_μm_thick_by_direct_absorption_percent": 28.7}, "structure": {"cell": {"a": 5.796, "b": 5.989, "c": 10.115, "beta": 124.53}, "sites": [["Eu", "4e", 0.2656, 0.0542, 0.748], ["Am", "2a", 0, 0, 0], ["Ta", "2d", 0.5, 0, 0.5], ["O", "4e", 0.1615, 0.0446, 0.2754], ["O", "4e", 0.2796, 0.6828, 0.0567], ["O", "4e", 0.3936, 0.2238, 0.0666]], "relaxed_in": "r²SCAN", "starting_structure": "a guess, made by putting other elements into another crystal's structure, with its cell estimated from like compounds, by learned potentials and a fit to DFT's volumes"}, "ground_state": {"method": "r²SCAN", "program": "dft", "energy_above_hull_meV_per_atom": 7, "magnetic_order": "ferromagnetic"}, "notes_on_the_results": {"notes": ["Spin–orbit coupling takes much of r²SCAN's gap, so this spectrum, which lacks it, may be far from the real one.", "Every transition is moved up by 1.05 eV, which makes the least direct gap 1.21 eV, as in HSE06. The band gap in HSE06 is 1.15 eV, and without phonons nothing is absorbed between the two.", "The transition across r²SCAN's least direct gap, at a point near k = (0, 0.23, 0), is forbidden or nearly so: its Kane energy 2|p|²/m is under 0.01 eV. No transition at that point up to 3.0 eV higher has a mean Kane energy of 1 eV. But absorption is strong just above that gap, so the transition across the least direct gap doesn't describe the edge.", "Up to 8 eV, the mean ε₂, smoothed by 0.1 eV, has peaks of 21 at 1.3 eV, 3.1 at 3.2 eV and 6.2 at 7.1 eV.", "Light of 589 nm lies above the direct gap, so the index there is the real part of a complex one, which we haven't tested and which can change fast with the wavelength. The mean index rises by 1.1104 from 656 to 486 nm, for an Abbe number of 0.8, which doesn't count, since the crystal absorbs at or near those wavelengths.", "Sunlight (AM1.5G) offers 42.4 mA/cm² above the band gap of 1.15 eV, of which a film 500 nm thick on a mirror, with no reflection at its front, absorbs 36.5 by direct transitions. With only the radiative loss of a perfect absorber with that gap, a film's efficiency would be 28.7%. That is as uncertain as the absorption near the edge.", "The shift exceeds the gap that it corrects, so the strength of the absorption near the edge is uncertain. Where that absorption is strong, the index is uncertain too, even at long wavelengths. In a magnet one shift for all transitions is crude, and those within an ion's own shell, which colour many such crystals, are missing. With Am, spin–orbit coupling could lower the edge by anything from almost nothing to about 1.2 eV, and no value from this spectrum is corrected for that. If p, d or f levels of Am form a band edge, spin–orbit coupling mixes them, which can brighten a weak or forbidden transition, though not one that parity forbids. r²SCAN misplaces the f levels of Eu and Am, so the transitions from or to them are unreliable.", "The remaining notes are on the crystal's structure and ground state.", "r²SCAN puts europium's filled 4f states too high, so the real gap may be much wider than r²SCAN's. r²SCAN puts the filled 5f levels of americium too high and the empty ones too low, so the real gap may be much wider than r²SCAN's, as it was by 1.5 to 2 eV in our tests of three dioxides."]}, "run_times": {"this_property": ["HSE06 single point with band energies, 2 runs (20 atoms, 24 k-points, bands at 6 k-points, spin-polarised): 14 to 17 min each on 16 vCPUs (Intel Xeon).", "PBEsol+U single point, 2 runs (20 atoms, 8 k-points, spin-polarised): 18 to 61 s each on 4 vCPUs (Intel Xeon).", "PBEsol+U search for the lowest filling of the orbitals (20 atoms, 8 k-points, spin-polarised, light settings): 3.8 min on 4 vCPUs (Intel Xeon).", "r²SCAN single point with independent-particle optics, 2 runs (20 atoms, 160 k-points, spin-polarised): 4.3 min (1 k-point for the optics, 106 empty bands) and 23 min (144 empty bands, k·p interpolation between the k-points) on 32 vCPUs (Intel Xeon).", "Together these used 23 vCPU-hours."]}}